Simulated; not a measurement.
{"molecule": "GeMe3(OPh)", "what": "The cross section and rate for the ionisation of trimethyl(phenoxy)germane by electrons, with its polarisability, in the gas", "formula": "C9H14GeO", "ligands": {"Me": "methyl", "OPh": "phenoxo"}, "about": "Each species is calculated as one molecule in vacuum, in its lowest form found. Molecules are chosen to fill series, and some have never been made.", "series": ["The ions of MMe3(OPh), in the gas", "The ions of GeMe3X, in the gas"], "method": {"structure": "The lowest form found of the neutral, a singlet, from starts that the learned potential OrbMol-v2 proposed. It was relaxed in ωB97X-D3(BJ), in PySCF.", "cross_section": "The binary-encounter-Bethe (BEB) model of Kim and Rudd (Phys. Rev. A 50, 3954), a formula with no fitted constant, on the binding and kinetic energies of Hartree–Fock orbitals from PySCF 2.15.1. Those are in def2-TZVP. The level with the largest share (98%) of the orbital that ωB97X-D3(BJ)'s ion lacks is moved to ωB97M-V's vertical ionisation energy, as is any that lies above that, and the others keep Hartree–Fock's energies, which are often too deep. The rates depend strongly on those levels, so they're rougher than the peak. It's the total over all the ions that a collision gives, but leaves out excitation followed by autoionisation. Orbitals of like energies are listed together. Atoms beyond Ne have that basis uncontracted, and SBKJC core potentials, after Huo and Kim (Chem. Phys. Lett. 319, 576). Ionisation from those cores is left out.", "on_G₀W₀'s_levels": "The same sum, on ωB97X-D3(BJ)'s orbitals in that basis, with their binding energies from PySCF's G₀W₀ (density-fitted, by analytic continuation), and with no level moved. Each estimates a band of the photoelectron spectrum, without spin–orbit coupling, though beyond about 20 eV a real band often breaks up into satellites. Levels that DFT puts deeper than 40 eV only keep DFT's energies, and are marked so. A level's make-up is Löwdin's, in the free atoms' orbitals.", "dipole_and_polarisability": "ωB97M-V without its VV10 term, in PySCF, with all electrons in x2c-TZVPPall and diffuse functions. The polarisability is the electronic part alone, from the dipole in small static fields."}, "checks_against_measurements": ["On 13 measured peak cross sections of main-group molecules (etchants, CO2 and halides of Si, Ga, Ge and Sn), BEB on Hartree–Fock's levels is off by a mean of 1.54 Å² (20.6%), and it misses the limits that were set beforehand (20% in values, 50% in their differences, and 85% of those with the right sign). Its mean signed error is -9.8%, and its largest is 3.71 Å². Its differences between related molecules are 38% off, and 10 of the 11 that are clearly not zero have the right sign. On those 13, BEB on G₀W₀'s levels is off by 22.7%, and misses the limits too. On 7 more (alcohols, oxides of nitrogen and C2H2), which are too few to judge, the two are off by 12.5% and 20.6%, or 16.1% and 19.5% with a rough value for SiMe4.", "The rates, and the cross sections away from the peak, aren't checked.", "On 240 measured photoelectron bands up to 20 eV, of 50 small closed-shell molecules with no metal (matched in order), G₀W₀ is off by a mean of 0.24 eV (1.6%) and at most 1.0 eV, which passes the limit of 3% that was set beforehand. On 58 measured first bands of closed shells, many with heavy atoms, G₀W₀ is off by a mean of 0.15 eV (1.3%) and at most 0.5 eV, which passes the limit of 3% that was set beforehand. Radicals' aren't checked.", "On 16 measured polarisabilities (of hydrides, halides, three metallocenes and OsO4), ωB97M-V is off by a mean of 0.31 Å³ (3.6%), which passes the limit of 6% that was set beforehand, as do its trends. It had no case like this one, so this counts as unchecked."], "vertical_ionisation_energy_eV": {"ωB97M-V": 8.23, "PBE0-D3(BJ)": 8.14, "r²SCAN-D4": 8.08, "B2GP-PLYP-D3(BJ)": 8.3}, "Hartree–Fock_orbitals_[binding_eV,kinetic_eV,electrons]": [[8.4, 33.4, 2, "moved to the ionisation energy"], [9.1, 28.0, 2], [11.2, 37.0, 2], [11.5, 29.3, 2], [12.6, 44.2, 2], [12.9, 31.8, 2], [13.8, 39.4, 2], [14.0, 44.0, 2], [14.5, 32.3, 2], [14.9, 26.9, 6], [15.4, 25.6, 4], [15.8, 31.9, 2], [15.9, 25.8, 2], [16.0, 37.6, 2], [17.1, 36.6, 2], [17.4, 40.7, 2], [18.3, 30.6, 2], [19.4, 33.3, 2], [21.9, 42.7, 2], [22.4, 38.8, 2], [25.3, 32.9, 4], [26.3, 31.3, 2], [27.2, 42.8, 4], [30.8, 40.8, 2], [36.6, 67.9, 2], [305.6, 435.9, 18], [559.0, 794.4, 2]], "BEB_cross_section_Å²": {"10 eV": 0.537, "12 eV": 1.43, "15 eV": 3.44, "20 eV": 8.78, "30 eV": 16.9, "50 eV": 23.8, "70 eV": 25.4, "100 eV": 24.8, "200 eV": 19.7, "500 eV": 11.5, "1000 eV": 6.98}, "its_peak": {"eV": 75, "Å²": 25.4}, "BEB_rate_coefficient_for_Maxwellian_electrons_m³_per_s": {"kT = 2 eV": {"value": 7.9e-16, "with_the_methods'_highest_and_lowest_ionisation_energies": [7.7e-16, 8.3e-16]}, "kT = 3 eV": {"value": 5.5e-15, "with_the_methods'_highest_and_lowest_ionisation_energies": [5.4e-15, 5.6e-15]}, "kT = 5 eV": {"value": 3.3e-14, "with_the_methods'_highest_and_lowest_ionisation_energies": [3.3e-14, 3.4e-14]}, "kT = 10 eV": {"value": 1.7e-13, "with_the_methods'_highest_and_lowest_ionisation_energies": [1.7e-13, 1.7e-13]}}, "on_G₀W₀'s_levels": {"G₀W₀_levels_[binding_eV,kinetic_eV,electrons,make-up]": [[8.3, 37.8, 2, "81% C 2p"], [9.1, 30.1, 2, "98% C 2p"], [10.0, 50.4, 2, "48% O 2p, 39% C 2p"], [10.8, 31.1, 2, "67% C 2p"], [11.3, 36.7, 2, "56% C 2p"], [11.7, 36.7, 2, "62% C 2p, 29% O 2p"], [12.5, 40.8, 4, "60% C 2p, 24% H 1s"], [13.3, 30.3, 2, "68% C 2p"], [14.0, 27.2, 4, "60% C 2p, 38% H 1s"], [14.0, 30.4, 2, "57% C 2p, 33% H 1s"], [14.4, 28.7, 6, "62% C 2p, 30% H 1s"], [14.6, 34.2, 2, "59% C 2p, 22% H 1s"], [14.7, 27.0, 2, "57% C 2p, 22% H 1s"], [15.3, 40.2, 2, "84% C 2p"], [15.4, 36.2, 2, "38% C 2p, 26% H 1s"], [16.5, 30.7, 2, "51% C 2p, 24% H 1s"], [17.5, 32.5, 2, "45% C 2p, 21% O 2p"], [19.2, 43.3, 2, "43% C 2p, 26% C 2s"], [19.6, 39.4, 2, "52% C 2p, 29% C 2s"], [22.3, 33.9, 4, "51% C 2s, 38% H 1s"], [23.0, 37.9, 4, "50% C 2s, 20% H 1s"], [23.3, 42.9, 2, "59% C 2s, 27% C 2p"], [26.0, 41.6, 2, "65% C 2s, 21% C 2p"], [30.7, 67.6, 2, "60% O 2s"], [279.6, 435.4, 18, "99% C 1s", "DFT's"], [522.6, 793.8, 2, "100% O 1s", "DFT's"]], "BEB_cross_section_Å²": {"10 eV": 0.47, "12 eV": 1.6, "15 eV": 4.44, "20 eV": 10.9, "30 eV": 20.1, "50 eV": 27.5, "70 eV": 28.9, "100 eV": 28.0, "200 eV": 22.0, "500 eV": 12.8, "1000 eV": 7.73}, "its_peak": {"eV": 72, "Å²": 28.9}, "BEB_rate_coefficient_for_Maxwellian_electrons_m³_per_s": {"kT = 2 eV": 9e-16, "kT = 3 eV": 6.6e-15, "kT = 5 eV": 4e-14, "kT = 10 eV": 2e-13}, "agreement": "Its first level, at 8.35 eV, is 1% above ωB97M-V's vertical ionisation energy. Its peak is 14% above that on Hartree–Fock's levels, and its rate at kT = 3 eV is 20% above theirs."}, "in_ωB97M-V": {"dipole_moment_D": 2.16, "mean_polarisability_Å³": 20.8}, "atoms_in_ωB97X-D3(BJ)_Å": "Ge 0.000 0.000 0.000; C -1.839 0.245 0.553; H -1.981 1.258 0.959; H -2.522 0.108 -0.299; H -2.101 -0.484 1.334; C 0.600 1.327 -1.287; H 0.065 1.199 -2.241; H 0.409 2.343 -0.912; H 1.678 1.217 -1.474; C 0.385 -1.804 -0.611; H 1.463 -1.922 -0.797; H -0.155 -2.010 -1.548; H 0.075 -2.543 0.142; C 2.904 -1.066 1.758; C 4.296 -1.164 1.745; C 5.083 -0.041 1.481; C 4.464 1.187 1.234; C 3.073 1.293 1.245; C 2.284 0.165 1.505; O 0.923 0.269 1.537; H 2.279 -1.937 1.971; H 4.770 -2.129 1.947; H 6.174 -0.120 1.473; H 5.071 2.075 1.032; H 2.578 2.250 1.060", "run_times": ["ωB97X-D3(BJ) relaxations of a neutral species, with its vibrations, and its single points in four functionals and with spin–orbit coupling, and its ions at that structure, its Hartree–Fock orbitals and its dipole in small fields, in PySCF (25 atoms): 767 s on 16 vCPUs (AMD EPYC).", "ωB97X-D3(BJ) single points of a neutral and its cation, with the neutral's Hartree–Fock orbitals and G0W0 levels, in PySCF (25 atoms): 204 s on 16 vCPUs (Intel Xeon)."]}